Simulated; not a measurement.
{"formula": "Ba6Ca2RuIr3O18", "space_group": "Cm", "property": "Bader charges", "method": {"name": "r²SCAN, with Bader's analysis of the density", "program": "our DFT code", "known_error": "In our tests on over 100 crystals, our DFT code's and VASP's mean charges of an element differed by 0.01 e in the median, and by about 0.3 e at most, in perchlorates, where our DFT code's match a calculation with all the electrons."}, "notes": ["Sites are numbered by element in the order of the structure's list, and are given only where an element's atoms differ by 0.05 e or more.", "A Bader charge is not an oxidation state: in a salt it's usually smaller, and in an alloy it also counts how the atoms share the space.", "Our own script averages the atoms' charges, and gives any maximum of the density on a bond between two like atoms of a non-metal or metalloid to those atoms.", "Electrons between the atoms, as in an electride, count as an atom's unless the density has a maximum there.", "The values leave out spin–orbit coupling.", "The remaining notes are on the crystal's structure and ground state.", "Without a U, r²SCAN can turn an insulating oxide or halide with moments into a metal.", "The magnetic orders were compared without spin–orbit coupling, which is strong on Ru and Ir, and can change which is lowest.", "r²SCAN can give a metal moments that are too large, or that the real one lacks, and can choose the wrong order."], "values": {"mean_charges_e": {"Ba": 1.62, "Ca": 1.56, "Ru": 2.04, "Ir": 1.94, "O": -1.15}, "charges_of_unlike_sites_e": {"Ir1": 1.88, "Ir2": 2.04, "Ir3": 1.89, "O1": -1.08, "O2": -1.12, "O3": -1.15, "O4": -1.13, "O5": -1.19, "O6": -1.18, "O7": -1.18, "O8": -1.19, "O9": -1.16, "O10": -1.16, "O11": -1.13, "O12": -1.09}, "mean_basin_volumes_Å3": {"Ba": 23.2, "Ca": 10.5, "Ru": 9.7, "Ir": 10.9, "O": 13.2}}, "structure": {"cell": {"a": 10.208, "b": 5.911, "c": 14.608, "beta": 90.75}, "sites": [["Ba", "2a", 0, 0, 0], ["Ba", "2a", 0.002, 0, 0.6707], ["Ba", "2a", 0.3294, 0, 0.4926], ["Ba", "2a", 0.3358, 0, 0.1786], ["Ba", "2a", 0.6645, 0, 0.3347], ["Ba", "2a", 0.6706, 0, 0.8349], ["Ca", "2a", 0.6663, 0, 0.5821], ["Ca", "2a", 0.6679, 0, 0.0874], ["Ru", "2a", 0.3316, 0, 0.9274], ["Ir", "2a", 0.0043, 0, 0.2491], ["Ir", "2a", 0.3381, 0, 0.7444], ["Ir", "2a", 0.9947, 0, 0.4205], ["O", "2a", 0.1556, 0, 0.3398], ["O", "2a", 0.1855, 0, 0.8274], ["O", "2a", 0.4813, 0, 0.0022], ["O", "2a", 0.4962, 0, 0.6799], ["O", "2a", 0.8358, 0, 0.4897], ["O", "2a", 0.8557, 0, 0.1672], ["O", "4b", 0.0666, 0.2305, 0.4995], ["O", "4b", 0.0853, 0.2318, 0.1758], ["O", "4b", 0.248, 0.2334, 0.9917], ["O", "4b", 0.2616, 0.2314, 0.669], ["O", "4b", 0.4093, 0.2266, 0.8371], ["O", "4b", 0.4228, 0.2628, 0.3321]], "relaxed_in": "r²SCAN", "starting_structure": "a calculated one from the Materials Project"}, "ground_state": {"method": "r²SCAN", "program": "our DFT code", "energy_above_hull_meV_per_atom": 8, "magnetic_order": "antiferromagnetic"}, "notes_on_the_results": {"notes": ["The remaining notes are on the crystal's structure and ground state.", "The crystal's relaxation began in space group P3m1 with 30 atoms in the primitive cell, and didn't keep that symmetry.", "Against the structure on which the magnetic orders were first compared, the lowest one's relaxation shifts atoms by up to 0.15 Å.", "Spin–orbit coupling takes the ground state's density of states at the Fermi level from 0.22 to 0.34 per eV per atom."]}, "run_times": {"this_property": ["Our DFT code, r²SCAN single point with Bader charges (60 atoms, 135 k-points, spin-polarised): 14 min on 16 vCPUs (AMD EPYC)."]}}